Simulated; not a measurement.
{"formula": "C6H8Cl2N4O8", "space_group": "P2_1/c", "property": "effective masses", "method": {"name": "r²SCAN+rVV10 without spin–orbit coupling or phonons, as the bare bands' conductivity masses, averaged over each edge's carriers at 300 K", "program": "The DFT code and BoltzTraP2 26.3.1"}, "notes": ["A carrier's mass is the harmonic mean over directions.", "The distance to the next band is the least at one k-point, among the states within 0.1 eV of the edge.", "A density-of-states mass gives the effective density of states at 300 K, and can lie under the conductivity mass where a band isn't parabolic.", "Values are capped at 50 mₑ. A heavier mass is only rough, and the interpolation's noise can make it far too light.", "Coordinates of k are in the reciprocal axes of the conventional cell.", "The remaining notes are on the crystal's structure and ground state.", "In a crystal of molecules, the gap in r²SCAN+rVV10 was typically 35 to 45% narrower than by G₀W₀ in our tests."], "caution": "Some of these results are doubtful; see the notes after them.", "values": {"electron_mass_mₑ": 15, "electron_masses_by_direction_mₑ": {"at 3° from a": 5.5, "at 3° from the normal to the ab plane": 46, "along b": "over 50"}, "electron_density_of_states_mass_mₑ": 13, "effective_density_of_conduction_states_at_300_K_per_cm3": 1.2e+21, "conduction_bottom_at": "Γ", "distance_to_the_next_conduction_band_eV": 0.0, "hole_mass_mₑ": 9.6, "hole_masses_by_direction_mₑ": {"along a": 3.2, "along b": "over 50", "normal to the ab plane": "over 50"}, "hole_density_of_states_mass_mₑ": 14, "effective_density_of_valence_states_at_300_K_per_cm3": 1.3e+21, "valence_top_at": "zone-boundary point k = (0.5, 0, 0)", "distance_to_the_next_valence_band_eV": 0.0}, "structure": {"cell": {"a": 4.94, "b": 13.778, "c": 8.863, "beta": 114.74}, "sites": [["C", "4e", 0.0605, 0.018, 0.4437], ["C", "4e", 0.1146, 0.1148, 0.4173], ["C", "4e", 0.1516, 0.5364, 0.84], ["H", "4e", 0.0787, 0.1814, 0.4702], ["H", "4e", 0.1507, 0.6135, 0.8185], ["H", "4e", 0.2841, 0.1736, 0.2516], ["H", "4e", 0.3085, 0.01, 0.1631], ["O", "4e", 0.2564, 0.7416, 0.4423], ["O", "4e", 0.2918, 0.5736, 0.5009], ["O", "4e", 0.3014, 0.1561, 0.015], ["O", "4e", 0.4262, 0.1854, 0.7887], ["N", "4e", 0.2323, 0.1157, 0.3068], ["N", "4e", 0.2561, 0.025, 0.2611], ["Cl", "4e", 0.4543, 0.6645, 0.5345]], "relaxed_in": "r²SCAN+rVV10", "starting_structure": "a measured one from the Crystallography Open Database"}, "ground_state": {"method": "r²SCAN+rVV10", "program": "dft", "energy_above_hull_meV_per_atom": 771, "magnetic_order": "none"}, "notes_on_the_results": {"notes": ["Electrons, whose edge lies at Γ: 5.55 mₑ at 3° from a, 45.7 at 3° from the normal to the ab plane and 550 along b, with a harmonic mean of 14.7. Their density-of-states mass, with all bands and valleys, is 12.8 mₑ. At the edge's own wavevector, the next band lies 0.01 eV higher. Among the states within 0.1 eV of the edge, that vertical distance falls to zero.", "Holes, whose edge lies at the zone-boundary point k = (0.5, 0, 0): 3.24 mₑ along a, 670 along b and 1100 normal to the ab plane, with a harmonic mean of 9.63. Their density-of-states mass, with all bands and valleys, is 13.7 mₑ. At the edge's own wavevector, the next band lies 0.01 eV lower. Among the states within 0.1 eV of the edge, that vertical distance falls to zero.", "HSE06 puts the valence top at zone-boundary point k = (0.5, 0, −0.5), so the holes' masses may differ from these.", "The remaining notes are on the crystal's structure and ground state.", "Its volume ends 6% smaller than in the measured structure from which it began. The calculation leaves out thermal and zero-point expansion."], "on_the_method": {"known_error": "We have no test on crystals of molecules or on bands as narrow as its electrons' and holes', whose masses depend strongly on the functional, and whose real carriers often hop as small polarons."}}, "run_times": {"this_property": ["r²SCAN+rVV10 single point with band energies, 5 runs (56 atoms, 20 k-points): from 17 s (bands at 1 k-point) to 2.6 min (bands at 320 k-points) on 16 vCPUs, summing to 5.6 min.", "BoltzTraP2, band interpolation and Boltzmann transport (56 atoms, 6 bands, 170 irreducible k-points): 3 s on 4 vCPUs (AMD EPYC).", "Together these used 90 vCPU-minutes."]}}